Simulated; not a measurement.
{"fragment": "N", "formula": "N", "face": "γ-TiAl(110)", "about": "Part of a network of reactions for the thermal atomic layer deposition of TiAl on itself. The slab was cut from the crystal at rev-vdW-DF2's lattice (a = 2.808, c = 4.064 Å), and is 8.4 Å thick, with its lowest 57% of atoms held and Al outermost. Its indices are those of the usual four-atom cell, whose a is √2 times that one. In rev-vdW-DF2 it had the lowest surface energy, by only 1 to 3%, of 8 endings of 5 low-index faces that aren't polar, each in its smallest cell, at chemical potentials midway between those of the film's equilibria with its two neighbouring solids. In rev-vdW-DF2's tests of this slab with Cl, CO and an adatom, a finer k-mesh than the energies' moved an energy of adsorption by up to 0.02 eV (1.3%), a wider cell (where the site was the same) by 0.02 eV (1.4%), and more held layers by 0.09 eV (6.0%), where the percentages are of those energies' mean size. The film is taken to be this form of the crystal, though it may grow in another, or be amorphous. The clean slab has no moment in rev-vdW-DF2, but r²SCAN+rVV10 has a magnetic state that is 5 meV an atom lower, which isn't used.", "method": "Plane-wave PAW DFT. rev-vdW-DF2 made the structures and vibrations, from starts that learned potentials proposed, and r²SCAN+rVV10, optB88-vdW and RPBE are single points on those structures. optB88-vdW is close kin to rev-vdW-DF2, so their agreement shows little, and RPBE has no dispersion, so it binds large fragments too weakly. A star marks what is adsorbed. Each fragment is alone in its cell on a clean face, where a film that grows is crowded and rough. Energies are electronic, with no zero-point energy unless they say so. The slab is Al48Ti36, with its lowest 48 atoms held, in a cell of 1.37 nm² by 22.5 Å, with a dipole correction. Its k-mesh is 2×2 shifted for structures and 3×3 for energies, which are extrapolated from a Gaussian smearing of 0.2 eV. Each energy had a search for lower electronic states. rev-vdW-DF2's also tested for a magnet, and the other methods have spin only where it found one. Free molecules and solids were relaxed in rev-vdW-DF2 too, in cells and meshes of their own, and each method has one cutoff for them and the slab. Atoms count as bonded within 1.22 times the sum of their covalent radii plus 0.1 Å, and hollows of different stacking aren't told apart. Wavenumbers are with the slab held still, so by the reduced mass the stretch of a bond to one of its atoms is too low, by up to about half where that atom is much the lighter.", "search": "The learned potential PET-MAD relaxed 32 starts, which were made by docking it at random sites. Another learned potential relaxed 48 more starts. DFT relaxed 2 of the proposed structures.", "known_errors": ["Against 9 binding energies of H, O and small molecules on Ru, Rh and Ir, derived from measurements, the mean absolute error was 0.33 eV (29% of the mean size) in rev-vdW-DF2, 0.49 (43%) in r²SCAN+rVV10, 0.33 (29%) in optB88-vdW and 0.29 (25%) in RPBE. In rev-vdW-DF2, all of them were too strong. RPBE's error is mostly that of NH₃ and two alkanes, which it binds too weakly or not at all. In rev-vdW-DF2, 7 differences between them of over 0.2 eV (0.61 on average) were 25% off, and 100% had the right sign. So rev-vdW-DF2 missed our pass mark (0.2 eV and 25%, with differences under 50% off and 85% right in sign). Trends between faces are barely tested. No measured case had a halogen, a precursor or a large ligand, or was on Mo or a compound.", "A random 75 early fragments were searched again, about three times as hard and from another seed. In rev-vdW-DF2 that found a state over 0.1 eV lower (3% of a mean formation energy) in 6 of them, by at most 0.8 eV. The larger ones among them had had about 50 to 65 starts on PET-MAD, where later ones have 112."], "formation_energy_eV": {"reaction": "NH3(g) → N* + 1.5 H2(g)", "rev-vdW-DF2": -1.25, "r²SCAN+rVV10": -1.25, "optB88-vdW": -1.39, "RPBE": -0.71, "range": "0.68 eV, 59% of their mean size (0.14 eV without RPBE)", "signs": "agree"}, "in_rev-vdW-DF2": {"bonded": "N to 2 Al and 2 Ti", "bonds_to_the_slab_Å": {"N1–Ti(s)": [1.95, 1.95], "N1–Al(s)": [1.96, 1.96]}, "bader_charge_e": -2.01, "work_function_eV": {"clean": 4.29, "with_it": 4.24}, "d_band_centre_of_the_bonded_atoms_when_clean_eV": 1.13, "largest_move_of_a_slab_atom_Å": 0.13, "wavenumbers_cm-1": "432 464 525", "poses_and_their_eV_above_it_on_the_structures_mesh": [["N to 2 Al and 2 Ti", 0.0], ["N to 2 Al and 2 Ti", 0.65]], "structure_Å": "N1 0.00 0.00 -0.08; Ti(s) 0.00 1.51 -1.32; Ti(s) 0.00 -1.51 -1.32; Al(s) 1.95 -0.01 0.10; Al(s) -1.95 0.01 0.10"}, "run_times": ["a search for a fragment's poses with the learned potential PET-MAD (85 atoms): 169 s on 16 vCPUs (Intel Xeon).", "relaxations with a learned potential, and not DFT (85 atoms): 3 s on one shared H100.", "rev-vdW-DF2 relaxation of a slab, 3 runs (84 to 85 atoms): 24 to 199 s each on 16 vCPUs (AMD EPYC, Intel Xeon).", "rev-vdW-DF2 single point on a slab, with a search for lower electronic states, 3 runs (84 to 85 atoms): 16 to 304 s each on 16 vCPUs (AMD EPYC).", "r²SCAN+rVV10 single point on a slab, with a search for lower electronic states, 2 runs (84 to 85 atoms): 80 to 322 s each on 16 vCPUs (AMD EPYC, Intel Xeon).", "optB88-vdW single point on a slab, with a search for lower electronic states, 2 runs (84 to 85 atoms): 35 to 65 s each on 16 vCPUs (AMD EPYC, Intel Xeon).", "RPBE single point on a slab, with a search for lower electronic states, 2 runs (84 to 85 atoms): 23 to 29 s each on 16 vCPUs (AMD EPYC).", "rev-vdW-DF2 force constants of an adsorbate by finite differences in the DFT code (85 atoms): 116 s on 16 vCPUs (Intel Xeon)."]}